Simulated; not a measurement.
{"formula": "Cu2Ga2Se3S", "space_group": "C2", "property": "point defect", "of": {"defect": "Mg on Ga's site"}, "method": {"name": "r²SCAN supercell at one k-point, searched from several starting structures in PBEsol, corrected for its size, and set against HSE06's band edges", "program": "VASP 6.6.1, with our DFT code for the band edges and the permittivity, and pydefect 0.10.1 for the correction", "known_error": "Twenty-four acceptors' levels were 0.26 eV from measured ones on average, and mostly too deep; formation energies were 0.5 eV off for Schottky and Frenkel pairs, nearly all in halides, and a like calculation of neutral oxygen vacancies was 0.8 eV off."}, "notes": ["Charges from +1 to −1 were calculated, in a supercell of 48 atoms whose images lie 10.3 Å apart. There, at one mean-value k-point, away from Γ, VASP relaxed six defect structures with PBEsol, and then, with r²SCAN, the best at each charge that the defect held. A relaxation stops, often at its first step in the second functional, once it is predicted to gain under 4 meV more in the first or 8 meV in the second, and that gain is counted. One that runs out of steps may have up to 50 meV left. The size correction (after Kumagai and Oba) uses a static permittivity of 11.0 to 11.8 by axis.", "Only the nearest neighbours are listed, so longer bonds may be left out.", "The remaining notes are on the crystal's structure and ground state.", "r²SCAN puts Cu's and Ag's filled d levels too high, so such a compound's gap is typically 0.6 to 1.1 eV too narrow, and can close."], "values": {"host_band_gap_eV": 1.54, "stable_charges": [0, -1], "transition_levels": [{"charges": "0/-1", "above_valence_band_eV": 0.05, "below_conduction_band_eV": 1.49, "kind": "shallow acceptor"}], "formation_energy_with_fermi_level_at_valence_band_top_eV": {"0": 0.91, "-1": 0.96}, "formation_energy_with_fermi_level_in_mid_gap_eV": 0.19, "growth_for_these_energies": {"favours_the_defect": "most", "chemical_potentials_from_elements_at_0_K_eV": {"Mg": -3.08, "Ga": -1.82}, "in_equilibrium_with": ["solid MgS from the Materials Project", "solid Cu₂GaSe₃ from OQMD"]}}, "structure": {"cell": {"a": 12.236, "b": 5.542, "c": 5.526, "beta": 116.53}, "sites": [["Cu", "4c", 0.1177, 0, 0.8518], ["Ga", "4c", 0.1232, 0.4804, 0.3787], ["Se", "2a", 0, 0.7396, 0], ["Se", "4c", 0.2502, 0.735, 0.7568], ["S", "2b", 0, 0.2409, 0.5]], "relaxed_in": "r²SCAN", "starting_structure": "a calculated one from the Open Quantum Materials Database"}, "ground_state": {"method": "r²SCAN", "program": "our DFT code", "energy_above_hull_meV_per_atom": 4, "magnetic_order": "none"}, "notes_on_the_results": {"notes": ["Aligned by the mean electrostatic potential, HSE06's valence-band top lies 0.61 eV below r²SCAN's, and its conduction-band bottom 0.20 eV above r²SCAN's, whose gap is 0.73 eV with the supercell's settings. Unless it is said below, a deep level stays put while those edges move, so its depth changes by that edge's shift.", "The level (0/−1) is shallow: no deeper state of its hole was found by a search that began in PBEsol, and a hydrogen-like model with a calculated band mass of 0.45 free-electron masses binds it by roughly 0.048 eV.", "At a charge of −1, it has 1 S at 2.40 Å and 3 Se at 2.51 Å, where Ga had 1 S at 2.32 Å and 3 Se at 2.42 Å.", "These energies put the crystal 4 meV per atom above its competing phases of other formulas, which is within the functional's error, so it is taken as level with them, which narrows the chemical potentials' range or fixes them.", "With the Fermi level less than 0.58 eV below the conduction-band bottom its energy is below zero, so it would form until it had pushed the Fermi level back."]}, "run_times": {"this_property": ["Our DFT code, r²SCAN single point (8 atoms, 60 k-points): 14 s on 4 vCPUs (AMD EPYC).", "Our DFT code, HSE06 single point (8 atoms, 5×5×5 k-mesh): 1.7 min on 16 vCPUs (AMD EPYC).", "Our DFT code, r²SCAN single point with band energies (8 atoms, 135 k-points, bands at 4 k-points): 16 s on 4 vCPUs (AMD EPYC).", "Our DFT code, r²SCAN DFPT Γ-point phonons, permittivity and Born charges with their ground state (8 atoms, 245 k-points, further k-points of its own for the field's response): 2.4 min on 16 vCPUs (AMD EPYC).", "pydefect, finite-size charge corrections, 5 runs: 1 to 4 s each on 4 vCPUs (AMD EPYC), summing to 8 s.", "Its runs, timed or not, include those on the perfect crystal, and any on an element, but not those behind its hull of competing phases."]}}